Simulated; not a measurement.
{"formula": "Ba2Sr(BO3)2", "space_group": "C2/m", "property": "Seebeck coefficient against doping and temperature", "of": {"carriers": "holes"}, "method": {"name": "Boltzmann equation at a constant relaxation time, on r²SCAN's bands with spin–orbit coupling", "program": "The DFT code and BoltzTraP2 26.3.1", "known_error": "In our only tests with gaps over 1 eV in r²SCAN, on three oxides and TiCoSb, whose gaps reach 2.2 eV, it fell short of all 14 measured coefficients, typically by a third."}, "notes": ["BoltzTraP2 interpolated the bands from 202 k-points that symmetry leaves distinct, and misses further points near the edges by about 1 meV.", "Each mass is that of one parabolic band with as many holes and the same conductivity or Seebeck coefficient.", "While one sign of carrier conducts, the coefficient depends on how the relaxation time changes with energy, and not on its length. The second set of values has scattering in proportion to the density of states, which in doped crystals missed measurements by more, nearly always falling short, and sometimes had the wrong sign.", "Doping only moves the Fermi level in the static crystal's bands, which is crude at 10²¹ per cm³. Phonon drag and polarons are left out, and whether the crystal can be so doped or so heated isn't calculated.", "The remaining notes are on the crystal's structure and ground state.", "The gap in r²SCAN is typically 20 to 30% too narrow, by our tests."], "caution": "Some of these results are doubtful; see the notes after them.", "structure": {"cell": {"a": 9.827, "b": 5.492, "c": 6.896, "beta": 119.61}, "sites": [["Ba", "4i", 0.2063, 0, 0.683], ["Sr", "2a", 0, 0, 0], ["B", "4i", 0.4485, 0, 0.2555], ["O", "4i", 0.2882, 0, 0.1666], ["O", "8j", 0.0303, 0.2825, 0.2946]], "relaxed_in": "r²SCAN", "starting_structure": "a calculated one, made by putting other elements into a structure from the Materials Project or the Crystallography Open Database and relaxing it with the learned potential PET-OMat"}, "values": {"net_doping_per_cm3": [1e+18, 1e+19, 1e+20, 1e+21], "seebeck_coefficient_microvolt_per_K": {"300 K": [675, 477, 281, 118], "600 K": [780, 582, 385, 199], "900 K": [827, 628, 430, 235]}, "seebeck_coefficient_with_scattering_by_density_of_states_microvolt_per_K": {"300 K": [629, 431, 232, 39], "600 K": [710, 512, 314, 123], "900 K": [768, 570, 372, 180]}, "seebeck_coefficient_by_axis_microvolt_per_K": {"best conducting": {"300 K": [677, 478, 283, 121], "600 K": [784, 585, 388, 202], "900 K": [830, 632, 434, 239]}, "second": {"300 K": [669, 471, 274, 107], "600 K": [767, 568, 371, 184], "900 K": [811, 613, 415, 219]}, "third": {"300 K": [813, 615, 421, 237], "600 K": [896, 698, 499, 298], "900 K": [905, 707, 509, 307]}}, "conductivity_over_relaxation_time_1e18_per_ohm_m_s": {"300 K": [0.0098, 0.098, 0.95, 7.5], "600 K": [0.0062, 0.062, 0.61, 5.4], "900 K": [0.0044, 0.044, 0.44, 4.0]}, "conductivity_over_relaxation_time_by_axis_1e18_per_ohm_m_s": {"best conducting": {"300 K": [0.018, 0.18, 1.8, 14], "600 K": [0.012, 0.12, 1.2, 10], "900 K": [0.0086, 0.086, 0.86, 8.0]}, "second": {"300 K": [0.011, 0.11, 1.0, 7.8], "600 K": [0.0063, 0.062, 0.61, 5.2], "900 K": [0.0041, 0.041, 0.41, 3.7]}, "third": {"300 K": [0.0002, 0.002, 0.021, 0.32], "600 K": [0.00038, 0.0038, 0.038, 0.42], "900 K": [0.00042, 0.0042, 0.043, 0.44]}}, "fermi_level_below_the_valence_band_top_eV": {"300 K": [-0.15, -0.09, -0.03, 0.06], "600 K": [-0.36, -0.24, -0.12, 0.01], "900 K": [-0.6, -0.42, -0.24, -0.05]}, "conductivity_mass_in_electron_masses": {"300 K": [2.9, 2.9, 3.0, 3.7], "600 K": [4.5, 4.6, 4.6, 5.2], "900 K": [6.4, 6.4, 6.5, 7.0]}, "seebeck_mass_in_electron_masses": {"300 K": [4.1, 4.1, 4.0, 4.4], "600 K": [4.6, 4.6, 4.6, 4.8], "900 K": [4.4, 4.4, 4.4, 4.3]}, "highest_power_factor_over_relaxation_time_1e10_W_per_m_K2_s": {"300 K": 11, "600 K": 21, "900 K": 22}, "doping_at_that_power_factor_per_cm3": {"300 K": 6e+20, "600 K": 1e+21, "900 K": 1e+21}, "seebeck_coefficient_at_that_power_factor_microvolt_per_K": {"300 K": 147, "600 K": 199, "900 K": 235}, "gap_of_these_bands_eV": 4.24}, "ground_state": {"method": "r²SCAN", "program": "dft", "energy_above_hull_meV_per_atom": 0, "magnetic_order": "none"}, "notes_on_the_results": {"notes": ["The bands have a gap of 4.24 eV, against a gap of 4.24 eV without spin–orbit coupling.", "Within 0.3 eV of their top, the valence bands have maxima at Γ (one valley) and at Γ (one valley, 0.08 eV lower).", "The values without an axis are for grains of all orientations side by side. In so low a symmetry the axes are the conductivity's principal ones, which are found anew at each doping and temperature. It can conduct under 5% as well along the third as it does at best, so the coefficient there is of little use.", "The highest power factor is sought among the dopings of 10¹⁷ to 10²¹ per cm³ that give the coefficient the carriers' own sign, and leave the Fermi level within 0.5 eV of the gap. At 600 and 900 K it is still rising at one of those limits."]}, "run_times": {"this_property": ["r²SCAN+SOC single point with band energies, 3 runs (11 atoms, 60 k-points): from 15 s (bands at 40 k-points) to 24 s (bands at 72 k-points) on 16 vCPUs (Intel Xeon), summing to 62 s.", "BoltzTraP2, band interpolation and Boltzmann transport (11 atoms, 10 bands, 202 irreducible k-points): 5 s on 4 vCPUs (AMD EPYC).", "BoltzTraP2, band interpolation and search for valleys (11 atoms, 10 bands, 202 irreducible k-points): 4 s on 4 vCPUs (AMD EPYC).", "Together these used 17 vCPU-minutes."]}}